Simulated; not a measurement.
{"formula": "InSn(BF4)F2", "space_group": "C2", "property": "piezoelectric response", "method": {"name": "r²SCAN+rVV10, from the Berry phases and stresses of strained cells, the Born charges and the vibrations at Γ, at 0 K, with the response to a field in r²SCAN", "program": "dft", "known_error": "In our tests of r²SCAN on three crystals like wurtzite, d₃₃ was 2 to 20% from the measured one, and a soft crystal's coefficients, or those whose electrons' and atoms' parts largely cancel, can be much further off."}, "notes": ["The values leave out spin–orbit coupling.", "The remaining notes are on the crystal's structure and ground state.", "The gap of a halide in r²SCAN+rVV10 is typically 25 to 35% too narrow, by our tests."], "caution": "The crystal's structure or ground state is in some doubt; see the notes after the results.", "values": {"largest_longitudinal_e_C_per_m2": null, "largest_longitudinal_d_pC_per_N": null, "largest_shear_d_pC_per_N": null, "size_of_hydrostatic_d_pC_per_N": null, "largest_longitudinal_g_mV_m_per_N": null, "largest_thickness_coupling_k2_percent": null, "largest_shear_thickness_coupling_k2_percent": null, "largest_clamped_film_e31f_C_per_m2": null, "largest_harvesting_figure_GPa": null, "e_C_per_m2": null, "d_pC_per_N": null}, "structure": {"cell": {"a": 6.733, "b": 13.036, "c": 5.359, "beta": 132.34}, "sites": [["In", "2a", 0, 0, 0], ["Sn", "2b", 0, 0.7475, 0.5], ["B", "2b", 0, 0.2587, 0.5], ["F", "4c", -0.0763, 0.3192, 0.2341], ["F", "4c", 0.2184, 0.6313, 0.8378], ["F", "4c", 0.2159, 0.195, 0.6059]], "relaxed_in": "r²SCAN+rVV10", "starting_structure": "a calculated one from the Alexandria database"}, "ground_state": {"method": "r²SCAN+rVV10", "program": "dft", "energy_above_hull_meV_per_atom": 79, "magnetic_order": "none"}, "notes_on_the_results": {"notes": ["No reliable coefficients were found. A vibration at Γ is imaginary, at 31i cm⁻¹, so in r²SCAN+rVV10 the crystal would distort, unless zero-point motion or heat holds it. The response to a strain is given only at a minimum. That vibration's kinetic energy is 61% In and 30% F. Moving the atoms along the vibration at 31i cm⁻¹ would lower the space group to P1.", "The remaining notes are on the crystal's structure and ground state.", "The crystal's relaxation moved far from the starting structure."]}, "run_times": {"this_property": ["r²SCAN+rVV10 finite-difference Γ-point phonons with their ground state (9 atoms, 63 k-points): 79 s on 16 vCPUs (Intel Xeon).", "r²SCAN DFPT permittivity and Born charges with their ground state (9 atoms, 63 k-points, further k-points of its own for the field's response): 11 s on 16 vCPUs (Intel Xeon).", "Together these used 24 vCPU-minutes."]}}